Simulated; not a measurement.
{"defect": "interstitial H", "place": "0.6 Å into the Si₀.₇₅Ge₀.₂₅ from interface 1, the upper (001) face of Si₀.₇₅Ge₀.₂₅ under SiO₂", "stack": "HfO₂/SiO₂ on Si₀.₇₅Ge₀.₂₅(001)", "series": ["interstitial H in a stack of HfO₂/SiO₂ on Si₀.₇₅Ge₀.₂₅(001), by its depth at interface 1, the upper (001) face of Si₀.₇₅Ge₀.₂₅ under SiO₂"], "model": "The clean cell has 289 atoms and is 10.9 × 10.9 Å in the plane. It repeats 16 Å of Si₀.₇₅Ge₀.₂₅, 6 Å of amorphous SiO₂, 10 Å of amorphous HfO₂ and 6 Å of amorphous SiO₂, with no vacuum. The cell is a periodic stack of 16 Å of Si₀.₇₅Ge₀.₂₅(001), at Si's r²SCAN lattice in the plane, and 10 Å of amorphous HfO₂, of about 9.5 g/cm³, with 6 Å of amorphous SiO₂ between them on each side. The alloy is ordered, and its outermost plane on each face is all Si. The channel's two faces have 24 Si–O and 4 Si–H bonds, and 2 Si–Si between their own atoms. The film has just enough oxygen to close every shell. The learned potentials NEP89 and PET-MAD melted the film and cooled it over about 160 ps, with restraints that kept the faces' chosen bonds, the layers and a small dipole, and kept it from crystallising. It was chosen from several such quenches for a clean gap and a weak field in the channel, in r²SCAN, as HfO₂/SiO₂ on Si(001), whose elements were then changed. r²SCAN made and undid 12 defects in it, to let it settle, and relaxed its atoms and its period. A real interface has many local structures, and this is only one model.", "method": "Plane-wave PAW DFT in our DFT code, with waves that fade out about a cutoff of 510 eV and end at 561, the one k-point (¼, ¼, ¼) and 0.01 eV of Gaussian smearing. The meta-GGA r²SCAN and the screened hybrid HSE06 each relaxed all the atoms, at a fixed lattice. The learned potential PET-MAD, which knows no charge, relaxed 76 starts near this site and proposed 26 forms. Rough neutral single points, and then the relaxed states' orbitals, suggested which charges could be stable with the Fermi level between about -1.6 and 2.5 eV on HSE06's scale below. No charge past ±4 was tried, nor past ±2 in a cell that differs from the clean one only by an O atom or an added H. r²SCAN relaxed the likeliest forms, and some that were built by rule, with the charge +1, 0 or −1. In each charge that it held, it also relaxed any new form among the lowest two that another learned potential found from those forms and 32 or more distortions. That search had two rounds, whose starts and forms are counted together, repeats included. The second had more and other distortions, and handed up to twice as many forms to r²SCAN. HSE06 relaxed the lowest of them and further starts, with the charge +1, 0 or −1. Each charge's lowest state was then solved again, in every functional, with a free spin and a search for lower electronic states. A charge counts only if it stays at the defect. Its periodic images are removed by this study's own solution of Komsa and Pasquarello's model, with a Gaussian charge and a fitted dipole between layers of calculated permittivity, lined up at the far atoms. As a check, HSE06 relaxed each state again in a cell of twice the area, without that search. A layer's band edges are calculated apart, in the same functional on a k-mesh, and lined up by the potential at its inner atoms. They are the bulk material's, and lack a thin layer's confinement, though a monolayer's are those of the lone sheet. A crystal's have r²SCAN's shift from spin–orbit coupling, which nothing else has, and a glass's lie in the tails of its bands. No energy has vibrations or temperature.", "known_errors": "Against 10 measured levels of dangling bonds at Si and SiC under SiO₂, HSE06 was 0.58 eV off on average (28% of the gap). That failed our check, as it did no better between like cases than predicting no change. On Si its +1/0 levels were on average 0.31 eV too low (28%), and its 0/−1 levels 0.13 eV too high (12%). On SiC those of a C adatom over a second-layer C, which may not be the measured centre, were 2.01 eV too high (62%). Against 46 measured levels of main-group defects in bulk crystals, placed in the middle of such stacks' channels, HSE06 gave a value for 43, and was 0.13 eV off on average (7% of the gap). That missed our marks, but beat predicting no change between like cases. Against 24 measured levels of transition metals placed likewise, HSE06 was 0.18 eV off on average (13% of the gap). That passed our check. Against 9 measured levels in insulators, which are less surely assigned, HSE06 gave a value for 7, and was 0.54 eV off on average (8% of the insulator's calculated gap), mostly too low. That missed our marks, but beat predicting no change between like cases. Against 36 measured valence offsets at insulators, HSE06 was 0.73 eV off on average (36% of their size), mostly too low. That missed our marks, but beat predicting no change between like cases. HSE06's isotropic hyperfine couplings were a median of 22% from 9 measured ones. That missed our marks, but beat predicting no change between like cases. This stack's HSE06 barrier for holes from amorphous HfO₂ into amorphous SiO₂, as a mean over its interfaces, is 0.54 eV (53%) under the median of 2 laboratories' measurements. A 4×4 k-mesh moved r²SCAN's formation energies of seven defects by up to 0.03 eV (about 1%) in a stack on Si that is 12 Å wide, and a Si vacancy's by 0.18 eV (about 5%) in one of 11 Å. The search for forms had one round unless the method says two, and it can miss a lower one, above all in a glass. After one round, a harder search put some charge over 0.1 eV lower in r²SCAN in 18 of 70 random defects, by 0.55 eV on average (19% of those formation energies) and up to 1.3. After two, a third round did so in 8 of 50 others, by 0.47 eV on average (23% of those formation energies) and up to 1.0. A state with fewer than two unpaired electrons had our DFT code's light search for lower electronic states, and its standard one lowered none of 180 such states. In 139 defects, VASP's r²SCAN levels on the same structures differed by 0.02 eV on average (0.8% of the first layer's HSE06 gap).", "notes": ["In HSE06's charge −1 the defect's rebonding has left Ge74 short of a bond, about 4 Å away and 3.2 Å into the Si₀.₇₅Ge₀.₂₅ from interface 1, the upper (001) face of Si₀.₇₅Ge₀.₂₅ under SiO₂. A carrier on such an atom counts as staying at the defect, but the place given and the model of the images don't follow it there. "], "conventions": "Edges, levels and orbitals count from each functional's own valence edge of Si₀.₇₅Ge₀.₂₅, where that layer comes nearest to the defect. A formation energy has the Fermi level there, and exchanges atoms with H₂ molecules. Atoms keep their numbers in the clean stack. The near atoms' places count from the defect's centre, with z across the layers. Each is at its periodic image nearest that, so a bond may cross the cell's edge. An IAO charge is an atom's charge in our DFT code's intrinsic atomic orbitals. A distortion includes any shift of whole layers against each other, which so small a cell can exaggerate.", "band_edges_eV": {"HSE06": {"Si₀.₇₅Ge₀.₂₅": {"valence": 0.0, "conduction": 0.91}, "amorphous SiO₂": {"valence": -4.22, "conduction": 3.25}, "amorphous HfO₂": {"valence": -3.46, "conduction": 2.1}}, "HISS": {"Si₀.₇₅Ge₀.₂₅": {"valence": 0.0, "conduction": 1.17}, "amorphous SiO₂": {"valence": -4.73, "conduction": 3.81}, "amorphous HfO₂": {"valence": -3.91, "conduction": 2.45}}, "TASK": {"Si₀.₇₅Ge₀.₂₅": {"valence": 0.0, "conduction": 0.84}, "amorphous SiO₂": {"valence": -3.99, "conduction": 4.51}, "amorphous HfO₂": {"valence": -3.19, "conduction": 2.13}}, "r²SCAN": {"Si₀.₇₅Ge₀.₂₅": {"valence": 0.0, "conduction": 0.57}, "amorphous SiO₂": {"valence": -3.6, "conduction": 2.76}, "amorphous HfO₂": {"valence": -2.92, "conduction": 1.52}}, "G₀W₀ from HSE06, in the bulk crystal, on HSE06's scale, with no like correction to the defect's levels": {"known_error": "G₀W₀'s edges aren't shown to be better than the hybrids'. It has no vertex terms or vibrations, its gap of Si is 1.41 eV, or 26% over the 1.12 measured at room temperature, and a start from r²SCAN made seven crystals' gaps 6 to 15% narrower.", "Si₀.₇₅Ge₀.₂₅": {"valence": -0.55, "conduction": 0.63}}}, "lowest held charges as the Fermi level rises through the gap of Si₀.₇₅Ge₀.₂₅": {"HSE06": ["+1", "−1"], "HISS": ["+1", "−1"], "TASK": ["+1", "−1"], "r²SCAN": ["+1", "−1"]}, "charge_transition_levels": [{"charges": "+1/0", "eV": {"HSE06": 0.73, "HISS": 0.9, "TASK": 0.53, "r²SCAN": 0.45}, "against Si₀.₇₅Ge₀.₂₅": {"in the gap": ["HSE06", "HISS", "TASK", "r²SCAN"]}, "in_HSE06": {"both_charges_can_be_the_lowest": false, "mass_weighted_distortion_angstrom_root_u": 3.1, "note": "The two charges differ in their bonds, so the distortion and any relaxation energy include that rebonding, which may have a barrier.", "from the edges of Si₀.₇₅Ge₀.₂₅, eV": {"over_valence": 0.73, "under_conduction": 0.18}, "from the edges of amorphous SiO₂, eV": {"over_valence": 4.95, "under_conduction": 2.52}, "from the edges of amorphous HfO₂, eV": {"over_valence": 4.19, "under_conduction": 1.37}, "at the fixed atoms of charge 0": {"vertical_level_eV": 0.24, "relaxation_energy_eV": 0.49}, "eV in a cell of twice the area": 0.8}}, {"charges": "+1/−1", "eV": {"HSE06": 0.5, "HISS": 0.72, "TASK": 0.32, "r²SCAN": 0.26}, "against Si₀.₇₅Ge₀.₂₅": {"in the gap": ["HSE06", "HISS", "TASK", "r²SCAN"]}, "in_HSE06": {"both_charges_can_be_the_lowest": true, "mass_weighted_distortion_angstrom_root_u": 7.4, "note": "The two charges differ in their bonds, so the distortion and any relaxation energy include that rebonding, which may have a barrier.", "from the edges of Si₀.₇₅Ge₀.₂₅, eV": {"over_valence": 0.5, "under_conduction": 0.42}, "from the edges of amorphous SiO₂, eV": {"over_valence": 4.71, "under_conduction": 2.76}, "from the edges of amorphous HfO₂, eV": {"over_valence": 3.95, "under_conduction": 1.6}, "eV in a cell of twice the area": 0.52}}, {"charges": "0/−1", "eV": {"HSE06": 0.26, "HISS": 0.55, "TASK": 0.11, "r²SCAN": 0.07}, "against Si₀.₇₅Ge₀.₂₅": {"in the gap": ["HSE06", "HISS", "TASK", "r²SCAN"]}, "in_HSE06": {"both_charges_can_be_the_lowest": false, "mass_weighted_distortion_angstrom_root_u": 8.2, "note": "The two charges differ in their bonds, so the distortion and any relaxation energy include that rebonding, which may have a barrier.", "from the edges of Si₀.₇₅Ge₀.₂₅, eV": {"over_valence": 0.26, "under_conduction": 0.65}, "from the edges of amorphous SiO₂, eV": {"over_valence": 4.48, "under_conduction": 2.99}, "from the edges of amorphous HfO₂, eV": {"over_valence": 3.72, "under_conduction": 1.83}, "eV in a cell of twice the area": 0.24}}], "U = E(q+1) + E(q−1) − 2E(q), in eV, by q": {"0": {"HSE06": -0.47, "HISS": -0.35, "TASK": -0.42, "r²SCAN": -0.38}}, "charge_states": [{"charge": "+1", "formation_energy_eV": {"HSE06": 0.64, "HISS": 0.49, "r²SCAN": 0.82}, "in_HSE06": {"net_spin_moment_mu_B": 0, "atoms": [{"atom": "H290", "bonds_angstrom": {"Si85": 1.624, "Si95": 1.647}, "bond_angles_degrees": [140.6], "iao_charge": -0.16}, {"atom": "Si85", "bonds_angstrom": {"H290": 1.624, "Si77": 2.34, "Si94": 2.366, "Ge80": 2.391}, "bond_angles_degrees": [97.6, 103.5, 105.4, 113.9, 114.0, 122.1], "iao_charge": 0.14, "iao_charge_in_the_clean_stack": -0.16}, {"atom": "Si95", "bonds_angstrom": {"O106": 1.593, "O99": 1.597, "H290": 1.647, "Si84": 2.306}, "bond_angles_degrees": [100.7, 102.5, 106.9, 110.3, 114.4, 119.5], "iao_charge": 1.29, "iao_charge_in_the_clean_stack": 1.07}], "new_bonds_angstrom": {"Si85–H290": 1.62, "Si95–H290": 1.65}, "broken_bonds_angstrom": {"Si85–Si95": 3.08}, "largest_move_of_a_host_atom_angstrom": {"within 5 Å": 0.35, "beyond": 0.15}, "included_correction_for_periodic_images_eV": -0.04, "near_atoms_angstrom": {"H290": [0.31, 0.1, -0.29], "Si95": [-0.13, 1.55, 0.35], "Si85": [1.37, -0.55, -1.33], "O106": [-0.77, 1.14, 1.75], "O99": [1.31, 2.22, 0.57], "O220": [0.65, -0.82, 2.67], "Si160": [-0.51, 0.23, 3.07], "Si77": [-0.16, -1.81, -2.59], "Si84": [-1.61, 2.52, -1.13], "O101": [-2.73, -1.14, 1.33], "Si94": [2.98, -1.56, 0.07], "O105": [2.34, -2.26, 1.39], "Si82": [-1.5, -3.14, -1.18], "Si90": [-3.14, -1.95, -0.02], "Ge80": [2.58, 1.07, -2.62], "Si251": [2.01, -1.69, 2.88], "Si76": [-2.82, 1.04, -2.57]}}, "change of HSE06's formation energy in a cell of twice the area, eV": 0.01, "higher_forms_without_the_electronic_search": {"r²SCAN": [{"eV_higher": 0.12, "net_spin_moment_mu_B": 0, "new_bonds_angstrom": {"Si85–H290": 1.58, "Si94–H290": 1.64}, "broken_bonds_angstrom": {"Si85–Si94": 3.13}}, {"eV_higher": 0.22, "net_spin_moment_mu_B": 0, "new_bonds_angstrom": {"Si84–H290": 1.58, "Si95–H290": 1.59}, "broken_bonds_angstrom": {"Si84–Si95": 3.06}}, {"eV_higher": 0.34, "net_spin_moment_mu_B": 0, "new_bonds_angstrom": {"O101–H290": 1.0}}, {"eV_higher": 0.42, "net_spin_moment_mu_B": 0, "new_bonds_angstrom": {"O106–H290": 1.01}}]}}, {"charge": "0", "formation_energy_eV": {"HSE06": 1.37, "HISS": 1.38, "r²SCAN": 1.28}, "in_HSE06": {"net_spin_moment_mu_B": 1, "atoms": [{"atom": "H290", "bonds_angstrom": {"Si95": 1.498}, "iao_charge": -0.16}, {"atom": "Si85", "bonds_angstrom": {"Si94": 2.31, "Si77": 2.312, "Ge80": 2.35}, "bond_angles_degrees": [108.0, 116.1, 122.7], "iao_charge": -0.11, "iao_charge_in_the_clean_stack": -0.16}, {"atom": "Si95", "bonds_angstrom": {"H290": 1.498, "O106": 1.627, "O99": 1.63, "Si84": 2.318}, "bond_angles_degrees": [106.2, 107.3, 107.8, 110.0, 112.3, 112.9], "iao_charge": 1.15, "iao_charge_in_the_clean_stack": 1.07}], "new_bonds_angstrom": {"Si95–H290": 1.5}, "broken_bonds_angstrom": {"Si85–Si95": 3.2}, "largest_move_of_a_host_atom_angstrom": {"within 5 Å": 0.55, "beyond": 0.22}, "hirshfeld_spins": {"Si85": 0.43, "Si95": 0.08}, "hyperfine_couplings_MHz": [{"atom": "Si85", "isotope": "Si-29", "isotropic": -196.9, "principal_values": [-323.2, -134.0, -133.5]}, {"atom": "Si95", "isotope": "Si-29", "isotropic": -145.0, "principal_values": [-163.0, -136.4, -135.6]}, {"atom": "Si70", "isotope": "Si-29", "isotropic": -42.7, "principal_values": [-49.2, -40.3, -38.7]}, {"atom": "H290", "isotope": "H-1", "isotropic": 22.5, "principal_values": [10.7, 12.8, 44.2]}], "localised_orbitals": [{"eV": 0.28, "spin": "up", "filling": 1.0, "share_on_the_near_atoms": 0.64, "largest_shares": {"Si85": 0.34, "H290": 0.1}}], "included_correction_for_periodic_images_eV": 0.0, "near_atoms_angstrom": {"H290": [0.0, 0.0, 0.0], "Si95": [-0.2, 1.42, 0.42], "Si85": [1.47, -0.58, -1.44], "O106": [-0.83, 1.37, 1.92], "O99": [1.26, 2.12, 0.53], "O220": [0.6, -0.73, 2.69], "Si77": [-0.11, -1.8, -2.59], "Si84": [-1.6, 2.5, -1.09], "Si160": [-0.57, 0.32, 3.11], "O101": [-2.73, -1.13, 1.33], "Si94": [2.96, -1.54, 0.04], "O105": [2.27, -2.19, 1.37], "Si82": [-1.47, -3.12, -1.18], "Si90": [-3.12, -1.95, -0.03], "Si251": [1.96, -1.63, 2.85], "Ge80": [2.64, 1.04, -2.69], "Si76": [-2.8, 1.06, -2.56]}}, "change of HSE06's formation energy in a cell of twice the area, eV": 0.08, "higher_forms_without_the_electronic_search": {"HSE06": [{"eV_higher": 0.04, "net_spin_moment_mu_B": 1, "new_bonds_angstrom": {"Si84–H290": 1.53}, "broken_bonds_angstrom": {"Ge79–Si84": 2.86}}], "r²SCAN": [{"eV_higher": 0.03, "net_spin_moment_mu_B": 1, "new_bonds_angstrom": {"Si84–H290": 1.53}, "broken_bonds_angstrom": {"Ge79–Si84": 2.78}}, {"eV_higher": 0.34, "net_spin_moment_mu_B": 1, "new_bonds_angstrom": {"Si85–H290": 1.49}, "broken_bonds_angstrom": {"Si85–Si95": 3.69}}, {"eV_higher": 0.44, "net_spin_moment_mu_B": 1, "new_bonds_angstrom": {"Si76–H290": 1.59}, "broken_bonds_angstrom": {"Si67–Si76": 2.66}}]}}, {"charge": "−1", "formation_energy_eV": {"HSE06": 1.64, "HISS": 1.93, "r²SCAN": 1.35}, "in_HSE06": {"net_spin_moment_mu_B": 0, "atoms": [{"atom": "H290", "bonds_angstrom": {"Si82": 1.526}, "iao_charge": -0.16}, {"atom": "Ge74", "bonds_angstrom": {"Si65": 2.375, "Si68": 2.376, "Si83": 2.383}, "bond_angles_degrees": [97.5, 100.8, 105.1], "iao_charge": -0.32, "iao_charge_in_the_clean_stack": -0.1}, {"atom": "Si82", "bonds_angstrom": {"H290": 1.526, "Si90": 2.311, "Si93": 2.359, "Si77": 2.363}, "bond_angles_degrees": [95.6, 96.1, 100.6, 112.1, 113.4, 129.7], "iao_charge": 0.04, "iao_charge_in_the_clean_stack": -0.07}], "new_bonds_angstrom": {"Si82–H290": 1.53}, "broken_bonds_angstrom": {"Ge74–Si82": 2.9}, "largest_move_of_a_host_atom_angstrom": {"within 5 Å": 0.81, "beyond": 0.13}, "included_correction_for_periodic_images_eV": -0.09, "near_atoms_angstrom": {"Si95": [0.1, 1.29, 0.15], "Si85": [1.26, -0.33, -1.16], "O106": [-0.62, 0.91, 1.58], "H290": [-0.13, -2.13, 0.41], "O99": [1.31, 2.29, 0.62], "Si77": [-0.1, -1.73, -2.49], "Si160": [-0.46, 0.2, 3.0], "Si82": [-1.03, -2.82, -0.61], "Si84": [-1.53, 2.44, -1.1], "O220": [0.7, -0.91, 2.87], "Si94": [2.96, -1.47, 0.03], "O101": [-2.89, -1.01, 1.31], "O105": [2.42, -2.2, 1.4], "Si90": [-3.09, -1.93, -0.02], "Ge80": [2.6, 1.05, -2.59], "Si76": [-2.79, 1.07, -2.58], "Si251": [2.1, -1.72, 2.89], "Si93": [-0.69, -5.01, 0.19], "Ge74": [-2.64, -4.15, -2.62], "Si68": [-1.45, 5.16, -3.93], "Si65": [-4.18, -3.14, -4.11], "Si83": [-4.06, 5.2, -1.49]}}, "change of HSE06's formation energy in a cell of twice the area, eV": 0.05, "higher_forms_without_the_electronic_search": {"r²SCAN": [{"eV_higher": 0.06, "net_spin_moment_mu_B": 0, "new_bonds_angstrom": {"Si85–H290": 1.54}, "broken_bonds_angstrom": {"Ge80–Si85": 2.92}}, {"eV_higher": 0.35, "net_spin_moment_mu_B": 0, "new_bonds_angstrom": {"Si95–H290": 1.58}}, {"eV_higher": 0.5, "net_spin_moment_mu_B": 0, "new_bonds_angstrom": {"Si90–H290": 1.64}}, {"eV_higher": 0.54, "net_spin_moment_mu_B": 0, "new_bonds_angstrom": {"Si66–H290": 1.61}}, {"eV_higher": 0.92, "net_spin_moment_mu_B": 0, "new_bonds_angstrom": {"Ge81–H290": 1.62}, "broken_bonds_angstrom": {"Ge73–Ge81": 2.91}}]}}], "agreement_of_the_functionals": {"formation_energies_of_one_sign": "3 of 3"}, "run_times": ["r²SCAN relaxation in our DFT code, 24 runs (289 to 290 atoms): 197 to 1,918 s each on 16 vCPUs (AMD EPYC, AMD EPYC 9755, Intel Xeon, Intel Xeon 6975P-C).", "search of the defect's forms with the learned potential PET-MAD, 2 runs (290 atoms): 404 to 715 s each on 16 vCPUs (AMD EPYC, Intel Xeon).", "r²SCAN single point with a search for lower states in our DFT code, 4 runs (289 to 290 atoms): 242 to 318 s each on 32 vCPUs (AMD EPYC).", "r²SCAN rough single points on the proposed forms in our DFT code, 8 runs (290 atoms): 98 to 1,358 s each on 16 vCPUs (AMD EPYC, Intel Xeon).", "r²SCAN relaxation in our DFT code, 6 runs (290 atoms): 268 to 890 s each on 32 vCPUs (AMD EPYC, AMD EPYC 9755, Intel Xeon).", "relaxations with a learned potential, and not DFT, 6 runs (290 atoms): 7 to 15 s each on one shared H100.", "HSE06 relaxation in our DFT code, 5 runs (289 to 290 atoms): 642 to 1,420 s each on 32 vCPUs (AMD EPYC, Intel Xeon).", "HSE06 single point with a search for lower states in our DFT code (289 atoms): 87 s on one H200.", "HSE06 single point with a search for lower states in our DFT code, 4 runs (290 atoms): 71 to 84 s each on one H100.", "HISS single point with a search for lower states in our DFT code, 4 runs (289 to 290 atoms): 85 to 112 s each on one H100.", "TASK single point with a search for lower states in our DFT code, 3 runs (290 atoms): 22 to 26 s each on one H100.", "TASK single point with a search for lower states in our DFT code (289 atoms): 222 s on 32 vCPUs (AMD EPYC).", "r²SCAN relaxation in our DFT code (289 atoms): 19 s on one H100.", "HSE06 relaxation in our DFT code, 4 runs (578 to 579 atoms): 76 to 201 s each on one H100."]}